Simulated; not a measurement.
{"formula": "CoPd2Ag", "space_group": "P4/mmm", "property": "Bader charges", "method": {"name": "r²SCAN, with Bader's analysis of the density", "program": "our DFT code", "known_error": "In our tests on over 100 crystals, our DFT code's and VASP's mean charges of an element differed by 0.01 e in the median, and by about 0.3 e at most, in perchlorates, where our DFT code's match a calculation with all the electrons."}, "notes": ["A Bader charge is not an oxidation state: in a salt it's usually smaller, and in an alloy it also counts how the atoms share the space.", "Our own script averages the atoms' charges, and gives any maximum of the density on a bond between two like atoms of a non-metal or metalloid to those atoms.", "Electrons between the atoms, as in an electride, count as an atom's unless the density has a maximum there.", "The remaining notes are on the crystal's structure and ground state.", "r²SCAN puts the magnetic metals Cr, Fe and Co too low in energy beside many of their compounds, so one that has been made can seem unstable, most of all where that element is among its competing phases.", "r²SCAN can give a metal moments that are too large, or that the real one lacks, and can choose the wrong order."], "caution": "The crystal's structure or ground state is in some doubt; see the notes after the results.", "values": {"mean_charges_e": {"Co": 0.51, "Pd": -0.3, "Ag": 0.08}, "mean_basin_volumes_Å3": {"Co": 10.7, "Pd": 16.2, "Ag": 15.9}}, "structure": {"cell": {"a": 2.804, "c": 7.49}, "sites": [["Co", "1a", 0, 0, 0], ["Pd", "2h", 0.5, 0.5, 0.2233], ["Ag", "1b", 0, 0, 0.5]], "relaxed_in": "r²SCAN", "starting_structure": "a calculated one from the Alexandria database"}, "ground_state": {"method": "r²SCAN", "program": "our DFT code", "energy_above_hull_meV_per_atom": 36, "magnetic_order": "antiferromagnetic", "kind_of_order_is_decided_in_this_method": false}, "notes_on_the_results": {"notes": ["The remaining notes are on the crystal's structure and ground state.", "The magnetic order is undecided, since the lowest states are too close to rank with confidence."]}, "run_times": {"this_property": ["Our DFT code, r²SCAN single point with Bader charges (8 atoms, 1,734 k-points, spin-polarised): 91 s on 16 vCPUs (Intel Xeon)."]}}